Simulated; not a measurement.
{"formula": "Sc2ZrNiCu2In3", "space_group": "Amm2", "property": "relaxed structure and formation energy", "method": {"name": "r²SCAN", "program": "dft", "known_error": "On alloys and other crystals with few anions or none in our tests, it missed measured formation enthalpies by 0.05 eV per atom and volumes by 1.5% on average. Its competing phases and elements may have used any of our builds. Put on one zero, their energies agreed within 0.13 meV per atom in nine of ten, but about one magnetic run in fifty ended in another state."}, "notes": ["A learned potential took the relaxation's first steps, and DFT finished it. No distortion of lower symmetry was looked for, except any that an order of spins or orbitals brings, so the crystal may be unstable against one.", "The hull is built from a list of measured and predicted phases of these elements, in the same method. Most of those were relaxed by a learned potential and then loosely by DFT, which in a few left the potential's cell as it was.", "In our tests the cohesive energies of 22 transition metals missed by 0.4 eV per atom on average, and a compound carries its elements' errors in proportion.", "The states at the Fermi level are averaged over about 0.1 eV.", "A label such as In1 counts that element's sites, in the structure's order.", "Our list of phases has no other structure of this formula, so none was compared."], "structure": {"cell": {"a": 3.558, "b": 12.641, "c": 7.259}, "sites": [["Sc", "4d", 0, 0.1993, 0], ["Zr", "2a", 0, 0, 0.4024], ["Ni", "2a", 0, 0, 0.7961], ["Cu", "4e", 0.5, 0.1658, 0.3013], ["In", "2b", 0.5, 0, 0.0622], ["In", "4e", 0.5, 0.1328, 0.6698]], "relaxed_in": "r²SCAN", "before_relaxation": {"source": "a calculated one from the Open Quantum Materials Database", "space_group": "Amm2", "cell": {"a": 3.608, "b": 12.625, "c": 7.256}, "sites": [["Sc", "4d", 0, 0.2002, 0], ["Zr", "2a", 0, 0, 0.4002], ["Ni", "2a", 0, 0, 0.7976], ["Cu", "4e", 0.5, 0.1664, 0.3003], ["In", "2b", 0.5, 0, 0.0619], ["In", "4e", 0.5, 0.132, 0.6693]]}}, "values": {"formation_energy_eV_per_atom": -0.439, "energy_above_hull_meV_per_atom": 17, "cohesive_energy_eV_per_atom": 4.15, "band_gap_eV": 0.0, "states_at_fermi_level_per_eV_per_atom": 0.49, "unenhanced_sommerfeld_coefficient_mJ_per_K2_per_mol_of_atoms": 1.16, "density_g_per_cm3": 7.24, "volume_Å3_per_atom": 18.14, "magnetic_order": "none", "dimensions_of_bonding": 3, "is_polar": true, "nearest_neighbours_Å": {"Ni–In": 2.61, "Cu–In": 2.71, "Sc–Cu": 2.85, "Zr–Cu": 2.85}, "neighbours": {"Sc": "4 Cu (2 at 2.85 and 2 at 2.86 Å), 1 Ni at 2.92 Å, 6 In (2 at 3.03, 2 at 3.10 and 2 at 3.12 Å) and 2 Sc at 3.56 Å", "Zr": "4 Cu at 2.85 Å, 1 Ni at 2.86 Å, 6 In (2 at 3.04 and 4 at 3.12 Å) and 2 Zr at 3.56 Å", "Ni": "6 In (4 at 2.61 and 2 at 2.63 Å), 1 Zr at 2.86 Å and 2 Sc at 2.92 Å", "Cu": "3 In (1 at 2.71 and 2 at 2.72 Å), 2 Zr at 2.85 Å and 4 Sc (2 at 2.85 and 2 at 2.86 Å)", "In1": "2 Ni at 2.63 Å, 2 Cu at 2.72 Å, 2 Zr at 3.04 Å and 4 Sc at 3.12 Å", "In2": "2 Ni at 2.61 Å, 2 Cu at 2.71 and 2.72 Å, 4 Sc (2 at 3.03 and 2 at 3.10 Å) and 2 Zr at 3.12 Å"}, "shortest_distances_of_other_pairs_Å": {"In–In": 3.31, "Ni–Ni": 3.56, "Cu–Cu": 3.56, "Sc–Zr": 3.86}, "lowest_mixture_of_other_formulas": [{"formula": "ScCuIn", "space_group": "P-62m", "share_of_atoms": 0.5, "formation_energy_eV_per_atom": -0.431, "structure_is_by_analogy": true}, {"formula": "Zr2Ni2In", "space_group": "P4/mbm", "share_of_atoms": 0.208, "formation_energy_eV_per_atom": -0.546, "structure_is_from": "the Materials Project"}, {"formula": "Sc3Ni2In4", "space_group": "P-6", "share_of_atoms": 0.125, "formation_energy_eV_per_atom": -0.542, "structure_is_from": "our own calculations"}, {"formula": "ZrIn2", "space_group": "I4_1/amd", "share_of_atoms": 0.083, "formation_energy_eV_per_atom": -0.4, "structure_is_from": "the Materials Project"}, {"formula": "ScCu4In", "space_group": "F-43m", "share_of_atoms": 0.083, "formation_energy_eV_per_atom": -0.3, "structure_is_from": "the Materials Project"}], "energy_above_that_mixture_meV_per_atom": 17}, "notes_on_the_results": {"notes": ["The formation energy is relative to hcp Sc (ferromagnetic in r²SCAN, unlike the real metal; the moments lower that metal by about 40 meV per Sc atom), ω-Zr (lower in r²SCAN than its usual form), ferromagnetic fcc Ni, fcc Cu and tetragonal In.", "No lower state came from starting with parallel or opposed spins. The first, coarse run had moments, which died in the relaxation."]}, "run_times": {"relaxation_and_ground_state": ["The learned potential PET-OMat, first guess at the structure, which DFT may not use (9 atoms): 11 s on 4 vCPUs (AMD EPYC).", "r²SCAN single point, 10 runs (9 atoms): from 12 s (210 k-points, light settings) to 55 s (540 k-points) on 4 vCPUs (AMD EPYC), summing to 4.5 min.", "r²SCAN single point, 4 runs (18 atoms, spin-polarised, light settings): from 22 s (5×5×5 k-mesh) to 45 s (160 k-points) on 16 vCPUs (AMD EPYC), summing to 2.1 min.", "r²SCAN relaxation, 3 runs (9 atoms, 5 steps): from 21 s (540 k-points) to 31 s (210 k-points, spin-polarised) on 16 vCPUs (AMD EPYC), summing to 77 s.", "r²SCAN single point with band energies (9 atoms, 256 k-points, bands at 228 k-points): 19 s on 16 vCPUs (AMD EPYC).", "Together these used 78 vCPU-minutes."]}}